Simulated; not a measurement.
{"material": "VAu₂ on GaN(0001)", "family": "contacts to nitride semiconductors", "design": {"semiconductor": "GaN", "face": "(0001)", "contact": "VAu2"}, "name": "VAu₂ on GaN(0001)", "semiconductor": "GaN", "semiconductor_face": "(0001)", "contact": "VAu2", "contact_structure": "relaxed from COD 1510476", "contact_space_group": "Cmcm", "spin": "none, so any magnetic order is left out", "terminating_element": null, "segregated_element": null, "method": "Periodic cells of alternating semiconductor and contact, each with two interfaces and its own orientation of the contact, which takes the strain. The learned potential PET-MAD chose each cell's endings and arrangement. Our DFT code then relaxed all but the semiconductor's middle in r²SCAN (PAW, 480 eV). A barrier joins r²SCAN's Fermi level to the bulk's HSE06 band edges through the electrostatic potential in that middle, with spin–orbit coupling in the valence edge. It is the named face's, and the interface energy is the mean of that face's and the opposite one's. The interface energy is against the bulk semiconductor and the strained contact, whose strain energy is the learned potential's, at the chemical potentials given, which are in the middle of any range that is left free, and against the pure element for any added atoms. That with no reservoir has each cell at the potentials that favour it least, of those that the two crystals allow. A relaxation has settled once its forces are under 0.12 eV/Å and the next step promises under 0.03 eV, or once they are under 0.35 eV/Å and two steps have gained under 0.03 eV.", "check_against_measurements": {"summary": "This method failed its comparison with measurements on such contacts. Against published electron barriers of 13 contacts on GaN and AlN, it was 1.16 eV off (root mean square), though studies of n-type and p-type layers differ by more than that among themselves. Within one study, the difference between two contacts was 1.00 eV off, which is worse than the 0.42 eV of predicting none. AlGaN₂, BN, most compounds and interface energies are unchecked. That comparison came before the search was made to favour stoichiometric faces, and a rerun of most of its cases was still worse than predicting none. The calculated gaps of GaN and AlN are 3.15 and 5.61 eV, against a measured 3.43 (Liu et al., MRS Proceedings) and 6.02 (Physical Review B 82, 075208, 2010). So these values are this method's, and aren't known to be a real contact's.", "properties": {}}, "notes": ["with one cell, the barrier is that of the arrangement found, and another search could give a different one", "on this polar face the barrier is rough, as the potential's slope in the semiconductor's middle is followed in a straight line to the face", "every interface is clean and at 0 K; the search lets the outer 3 to 4 Å of each crystal mix, which for a reactive metal can take up most or all of the contact, as that may be only 11 Å thick", "the search is short and can miss the lowest arrangement, and the barriers have no image lowering or band bending", "the k-mesh is shifted to leave out the zone's centre, so states at a band's very edge aren't sampled; a negative barrier means that the Fermi level lies in the band, and its size is rough", "VASP supplied the band edges' small steps from the k-mesh to the true extrema, and the spin–orbit shift", "in choosing the cells, any more or less N than a stoichiometric face has was priced at whichever end of the semiconductor's range of chemical potentials favours it least", "the search could add or remove outer atoms, so the element that meets the contact needn't be the one that usually ends this face"], "caution": "Some of these results are doubtful; see the notes after them.", "electron_barrier_eV": 0.21, "hole_barrier_eV": 2.94, "hse06_band_gap_eV": 3.15, "interface_energy_J_per_m2": 1.26, "interface_energy_with_no_reservoir_J_per_m2": 1.26, "values_are": "means over the cells", "cells_without_a_result": 0, "barrier_standard_error_eV": 0.27, "barrier_standard_error_is": "from the 0.27 eV by which such a contact's cells usually scatter", "chemical_potentials_against_the_elements_eV": {"Ga": -0.65, "N": -0.65, "V": 0.02, "Au": 0.02}, "cells": [{"contact_face": "(001)", "contact_strains_percent": [0.3, -0.3], "area_angstrom2": 61.6, "formula": "Au34Ga63N63V17", "electron_barrier_eV": 0.21, "hole_barrier_eV": 2.94, "interface_energy_J_per_m2": 1.26, "rough_electron_barrier_at_the_opposite_face_eV": 1.59, "k_mesh": [4, 4, 1], "largest_force_eV_per_angstrom": 0.045, "relaxation_settled": true, "thickest_mixed_layer_angstrom": 0.0, "contact_atoms": 51, "contact_atoms_over_3.6_angstrom_from_the_semiconductors": 36, "structure_from_the_learned_potential": {"lattice_angstrom": [[-1.594, 8.284, 0.0], [-6.377, -5.523, 0.0], [1.037, -3.959, 37.744]], "species": ["V", "V", "V", "Au", "Au", "Au", "Au", "Au", "Au", "Au", "Au", "Au", "Au", "V", "V", "V", "N", "N", "N", "N", "N", "N", "N", "Ga", "Ga", "Ga", "Ga", "Ga", "Ga", "Ga", "N", "N", "N", "N", "N", "N", "N", "Ga", "Ga", "Ga", "Ga", "Ga", "Ga", "Ga", "N", "N", "N", "N", "N", "N", "N", "Ga", "Ga", "Ga", "Ga", "Ga", "Ga", "Ga", "N", "N", "N", "N", "N", "N", "N", "Ga", "Ga", "Ga", "Ga", "Ga", "Ga", "Ga", "N", "N", "N", "N", "N", "N", "N", "Ga", "Ga", "Ga", "Ga", "Ga", "Ga", "Ga", "N", "N", "N", "N", "N", "N", "N", "Ga", "Ga", "Ga", "Ga", "Ga", "Ga", "Ga", "N", "N", "N", "N", "N", "N", "N", "Ga", "Ga", "Ga", "Ga", "Ga", "Ga", "Ga", "N", "N", "N", "N", "N", "N", "N", "Ga", "Ga", "Ga", "Ga", "Ga", "Ga", "Ga", "N", "N", "N", "N", "N", "N", "Ga", "Ga", "Ga", "Ga", "Ga", "Ga", "Ga", "N", "V", "Au", "Au", "Au", "Au", "Au", "Au", "V", "Au", "Au", "Au", "Au", "Au", "Au", "V", "V", "V", "Au", "Au", "Au", "Au", "Au", "Au", "V", "V", "V", "Au", "Au", "Au", "Au", "Au", "Au", "V", "V", "V"], "cartesian_positions_angstrom": [[-7.833, 1.594, -15.228], [-3.047, 2.568, -15.245], [-4.586, -1.953, -15.325], [-3.657, 5.368, -15.136], [-5.142, 0.834, -14.999], [-6.784, -3.747, -14.896], [-2.462, -0.178, -14.87], [-0.918, 4.516, -14.775], [-5.749, 3.611, -14.753], [-4.914, -2.348, -12.834], [-7.515, 2.643, -12.799], [-2.179, 2.563, -12.808], [-2.581, 5.616, -12.727], [-3.671, 0.195, -12.544], [-4.825, 2.28, -12.53], [-6.13, 0.131, -12.481], [-3.201, -0.0, -10.734], [-4.788, 2.745, -10.719], [-6.367, -0.004, -10.659], [-6.364, -5.511, -10.635], [-4.787, -2.759, -10.631], [-1.599, 2.749, -10.623], [-3.159, 5.53, -10.637], [-6.379, -3.671, -10.082], [-4.778, 4.632, -10.12], [-1.569, -0.918, -10.092], [-1.616, 4.558, -10.04], [-3.158, 1.848, -10.025], [-4.766, -0.967, -10.008], [-6.403, 1.868, -10.001], [-4.774, 4.594, -8.133], [-1.602, -0.911, -8.117], [-3.196, 1.836, -8.09], [-6.375, -3.682, -8.092], [-4.776, -0.914, -8.083], [-6.371, 1.839, -8.08], [-1.583, 4.605, -8.084], [-3.19, 5.528, -7.479], [-4.776, -2.777, -7.471], [-0.011, 0.008, -7.463], [-1.583, 2.761, -7.459], [-4.777, 2.774, -7.455], [-3.18, -0.0, -7.447], [-6.376, -0.003, -7.444], [-4.778, -2.763, -5.514], [-6.374, 0.0, -5.5], [-3.187, 0.001, -5.502], [-4.782, 2.764, -5.508], [0.0, -0.002, -5.509], [-1.595, 2.76, -5.506], [-3.189, 5.524, -5.518], [-6.374, -3.681, -4.871], [-1.596, 4.603, -4.87], [-4.78, -0.924, -4.868], [-6.376, 1.843, -4.868], [-1.591, -0.922, -4.868], [-3.187, 1.843, -4.866], [-4.779, 4.606, -4.869], [-6.377, -3.682, -2.917], [-1.594, 4.602, -2.917], [-4.783, -0.92, -2.917], [-6.377, 1.841, -2.917], [-1.594, -0.92, -2.917], [-3.188, 1.841, -2.917], [-4.783, 4.602, -2.917], [-4.783, -2.761, -2.277], [-6.377, 0.0, -2.277], [-3.188, 0.0, -2.277], [-4.783, 2.761, -2.277], [0.0, 0.0, -2.277], [-1.594, 2.761, -2.277], [-3.188, 5.522, -2.277], [-4.783, -2.761, -0.32], [-6.377, 0.0, -0.32], [-3.188, 0.0, -0.32], [-4.783, 2.761, -0.32], [0.0, 0.0, -0.32], [-1.594, 2.761, -0.32], [-3.188, 5.522, -0.32], [-6.377, -3.682, 0.32], [-1.594, 4.602, 0.32], [-4.783, -0.92, 0.32], [-6.377, 1.841, 0.32], [-1.594, -0.92, 0.32], [-3.188, 1.841, 0.32], [-4.783, 4.602, 0.32], [-6.377, -3.682, 2.277], [-1.594, 4.602, 2.277], [-4.783, -0.92, 2.277], [-6.377, 1.841, 2.277], [-1.594, -0.92, 2.277], [-3.188, 1.841, 2.277], [-4.783, 4.602, 2.277], [-4.783, -2.761, 2.917], [-6.377, 0.0, 2.917], [-3.188, 0.0, 2.917], [-4.783, 2.761, 2.917], [0.0, 0.0, 2.917], [-1.594, 2.761, 2.917], [-3.188, 5.522, 2.917], [-4.787, -2.77, 4.883], [-6.382, 0.004, 4.882], [-3.19, -0.002, 4.915], [-4.789, 2.767, 4.883], [0.005, 0.0, 4.882], [-1.59, 2.762, 4.882], [-3.19, 5.517, 4.882], [-6.379, -3.687, 5.516], [-1.595, 4.603, 5.508], [-4.809, -0.938, 5.476], [-6.375, 1.843, 5.515], [-1.568, -0.935, 5.479], [-3.191, 1.87, 5.475], [-4.785, 4.606, 5.516], [-1.598, 4.603, 7.464], [-4.782, 4.603, 7.48], [-6.382, 1.842, 7.479], [-6.379, -3.686, 7.48], [-3.2, 1.854, 7.481], [-4.795, -0.936, 7.486], [-1.58, -0.923, 7.49], [-3.192, -0.002, 7.757], [-1.588, 2.772, 8.107], [-3.184, 5.509, 8.125], [-6.395, 0.004, 8.113], [-4.803, 2.771, 8.12], [-4.785, -2.784, 8.125], [-6.365, -5.515, 8.135], [-1.613, 2.755, 10.032], [-3.183, 5.534, 10.058], [-6.37, -0.006, 10.04], [-4.802, 2.785, 10.072], [-4.801, -2.794, 10.083], [-7.95, 2.757, 10.098], [-4.768, 4.632, 10.777], [-6.428, -3.685, 10.775], [-6.351, 1.812, 10.773], [-1.588, 4.595, 10.855], [-3.195, 2.014, 10.832], [-4.935, -1.012, 10.833], [-1.452, -1.005, 10.873], [-3.201, 0.006, 10.944], [-3.248, 0.009, 12.822], [-4.38, 5.535, 13.15], [-1.011, 1.785, 13.136], [-5.883, 1.096, 13.172], [-3.682, 2.827, 13.151], [-5.443, -1.763, 13.168], [-2.231, 7.259, 13.247], [-1.593, 4.527, 13.504], [-4.702, -0.36, 15.472], [-2.595, 1.405, 15.457], [-6.306, -5.014, 15.523], [-4.251, -3.175, 15.5], [-7.408, 0.504, 15.617], [-3.174, 4.192, 15.62], [-6.906, -2.212, 15.682], [-5.35, 2.451, 15.883], [-2.151, -1.247, 15.875], [-1.995, 7.14, 18.055], [-3.592, 2.501, 18.006], [-5.205, -2.053, 17.973], [-4.088, 5.339, 18.023], [-5.691, 0.708, 18.023], [-0.899, 1.674, 17.972], [-1.401, 4.335, 17.779], [-2.98, -0.282, 17.662], [-6.161, 3.4, 17.663], [-6.43, -0.598, 20.391], [-1.656, 0.283, 20.265], [-4.858, 4.0, 20.281], [-2.147, 3.139, 20.288], [-3.772, -1.489, 20.318], [-6.954, 2.209, 20.376], [-2.747, 5.905, 20.647], [-4.385, 1.277, 20.583], [-5.951, -3.297, 20.628]]}, "structure_relaxed_in_r2scan": {"lattice_angstrom": [[-1.594, 8.284, 0.0], [-6.377, -5.523, 0.0], [1.059, -3.964, 37.651]], "species": ["V", "V", "V", "Au", "Au", "Au", "Au", "Au", "Au", "Au", "Au", "Au", "Au", "V", "V", "V", "N", "N", "N", "N", "N", "N", "N", "Ga", "Ga", "Ga", "Ga", "Ga", "Ga", "Ga", "N", "N", "N", "N", "N", "N", "N", "Ga", "Ga", "Ga", "Ga", "Ga", "Ga", "Ga", "N", "N", "N", "N", "N", "N", "N", "Ga", "Ga", "Ga", "Ga", "Ga", "Ga", "Ga", "N", "N", "N", "N", "N", "N", "N", "Ga", "Ga", "Ga", "Ga", "Ga", "Ga", "Ga", "N", "N", "N", "N", "N", "N", "N", "Ga", "Ga", "Ga", "Ga", "Ga", "Ga", "Ga", "N", "N", "N", "N", "N", "N", "N", "Ga", "Ga", "Ga", "Ga", "Ga", "Ga", "Ga", "N", "N", "N", "N", "N", "N", "N", "Ga", "Ga", "Ga", "Ga", "Ga", "Ga", "Ga", "N", "N", "N", "N", "N", "N", "N", "Ga", "Ga", "Ga", "Ga", "Ga", "Ga", "Ga", "N", "N", "N", "N", "N", "N", "Ga", "Ga", "Ga", "Ga", "Ga", "Ga", "Ga", "N", "V", "Au", "Au", "Au", "Au", "Au", "Au", "V", "Au", "Au", "Au", "Au", "Au", "Au", "V", "V", "V", "Au", "Au", "Au", "Au", "Au", "Au", "V", "V", "V", "Au", "Au", "Au", "Au", "Au", "Au", "V", "V", "V"], "cartesian_positions_angstrom": [[-7.946, 1.622, -15.216], [-3.133, 2.581, -15.226], [-4.736, -1.898, -15.294], [-3.772, 5.422, -15.073], [-5.283, 0.867, -14.954], [-6.891, -3.747, -14.889], [-2.598, -0.134, -14.938], [-1.018, 4.543, -14.799], [-5.858, 3.654, -14.792], [-4.842, -2.313, -12.807], [-7.518, 2.717, -12.784], [-2.219, 2.594, -12.797], [-2.585, 5.657, -12.72], [-3.686, 0.218, -12.552], [-4.865, 2.289, -12.546], [-6.082, 0.113, -12.492], [-3.202, 0.001, -10.739], [-4.796, 2.747, -10.726], [-6.373, -0.01, -10.661], [-6.367, -5.516, -10.637], [-4.789, -2.759, -10.617], [-1.606, 2.75, -10.626], [-3.16, 5.533, -10.636], [-6.383, -3.672, -10.084], [-4.778, 4.634, -10.123], [-1.576, -0.918, -10.098], [-1.618, 4.559, -10.045], [-3.17, 1.846, -10.034], [-4.767, -0.959, -10.01], [-6.405, 1.855, -10.01], [-4.771, 4.591, -8.125], [-1.603, -0.911, -8.112], [-3.196, 1.835, -8.082], [-6.376, -3.684, -8.086], [-4.775, -0.914, -8.07], [-6.371, 1.837, -8.072], [-1.581, 4.604, -8.079], [-3.188, 5.526, -7.485], [-4.775, -2.778, -7.48], [-0.01, 0.006, -7.468], [-1.586, 2.759, -7.465], [-4.778, 2.77, -7.457], [-3.181, 0.0, -7.448], [-6.374, -0.003, -7.445], [-4.778, -2.764, -5.511], [-6.374, -0.001, -5.493], [-3.185, -0.001, -5.495], [-4.781, 2.763, -5.501], [0.001, -0.003, -5.505], [-1.594, 2.76, -5.502], [-3.188, 5.524, -5.515], [-6.374, -3.682, -4.88], [-1.597, 4.602, -4.878], [-4.78, -0.925, -4.875], [-6.376, 1.842, -4.874], [-1.591, -0.923, -4.875], [-3.187, 1.842, -4.873], [-4.78, 4.605, -4.877], [-6.377, -3.682, -2.917], [-1.594, 4.602, -2.917], [-4.783, -0.92, -2.917], [-6.377, 1.841, -2.917], [-1.594, -0.92, -2.917], [-3.188, 1.841, -2.917], [-4.783, 4.602, -2.917], [-4.783, -2.761, -2.277], [-6.377, 0.0, -2.277], [-3.188, 0.0, -2.277], [-4.783, 2.761, -2.277], [0.0, 0.0, -2.277], [-1.594, 2.761, -2.277], [-3.188, 5.522, -2.277], [-4.783, -2.761, -0.32], [-6.377, 0.0, -0.32], [-3.188, 0.0, -0.32], [-4.783, 2.761, -0.32], [0.0, 0.0, -0.32], [-1.594, 2.761, -0.32], [-3.188, 5.522, -0.32], [-6.377, -3.682, 0.32], [-1.594, 4.602, 0.32], [-4.783, -0.92, 0.32], [-6.377, 1.841, 0.32], [-1.594, -0.92, 0.32], [-3.188, 1.841, 0.32], [-4.783, 4.602, 0.32], [-6.377, -3.682, 2.277], [-1.594, 4.602, 2.277], [-4.783, -0.92, 2.277], [-6.377, 1.841, 2.277], [-1.594, -0.92, 2.277], [-3.188, 1.841, 2.277], [-4.783, 4.602, 2.277], [-4.783, -2.761, 2.917], [-6.377, 0.0, 2.917], [-3.188, 0.0, 2.917], [-4.783, 2.761, 2.917], [0.0, 0.0, 2.917], [-1.594, 2.761, 2.917], [-3.188, 5.522, 2.917], [-4.789, -2.766, 4.873], [-6.38, 0.004, 4.875], [-3.192, 0.001, 4.897], [-4.79, 2.769, 4.874], [0.004, 0.002, 4.873], [-1.593, 2.763, 4.875], [-3.193, 5.523, 4.875], [-6.379, -3.685, 5.523], [-1.597, 4.605, 5.512], [-4.805, -0.935, 5.488], [-6.378, 1.845, 5.523], [-1.574, -0.926, 5.487], [-3.196, 1.867, 5.484], [-4.789, 4.608, 5.521], [-1.6, 4.608, 7.45], [-4.787, 4.607, 7.467], [-6.385, 1.845, 7.469], [-6.379, -3.68, 7.469], [-3.206, 1.855, 7.472], [-4.792, -0.935, 7.478], [-1.582, -0.91, 7.476], [-3.194, 0.003, 7.809], [-1.59, 2.774, 8.115], [-3.19, 5.517, 8.124], [-6.394, 0.006, 8.126], [-4.809, 2.776, 8.14], [-4.786, -2.783, 8.152], [-6.364, -5.507, 8.157], [-1.614, 2.758, 10.022], [-3.194, 5.549, 10.032], [-6.368, -0.008, 10.036], [-4.802, 2.789, 10.073], [-4.803, -2.794, 10.091], [-7.949, 2.763, 10.1], [-4.759, 4.638, 10.806], [-6.432, -3.677, 10.807], [-6.35, 1.81, 10.802], [-1.605, 4.607, 10.832], [-3.191, 2.023, 10.852], [-4.953, -1.019, 10.882], [-1.443, -1.013, 10.896], [-3.201, 0.003, 10.929], [-3.245, 0.029, 12.801], [-4.39, 5.453, 13.173], [-0.966, 1.816, 13.171], [-5.928, 1.1, 13.184], [-3.657, 2.752, 13.196], [-5.431, -1.726, 13.237], [-2.278, 7.264, 13.281], [-1.619, 4.548, 13.389], [-4.616, -0.418, 15.515], [-2.511, 1.331, 15.495], [-6.22, -5.073, 15.533], [-4.176, -3.231, 15.549], [-7.336, 0.436, 15.574], [-3.088, 4.127, 15.601], [-6.82, -2.27, 15.819], [-5.272, 2.377, 15.84], [-2.098, -1.322, 15.857], [-1.961, 7.098, 17.993], [-3.557, 2.472, 17.972], [-5.155, -2.112, 18.003], [-4.044, 5.305, 18.002], [-5.651, 0.676, 17.979], [-0.853, 1.619, 17.983], [-1.343, 4.285, 17.717], [-2.939, -0.328, 17.694], [-6.11, 3.351, 17.7], [-6.457, -0.568, 20.322], [-1.674, 0.314, 20.248], [-4.865, 4.012, 20.24], [-2.151, 3.152, 20.232], [-3.779, -1.454, 20.291], [-6.973, 2.242, 20.287], [-2.788, 5.961, 20.588], [-4.393, 1.306, 20.498], [-5.952, -3.268, 20.554]]}}], "notes_on_the_results": {"notes": ["at electron barriers under 0.29 eV the Fermi level is inside r²SCAN's own conduction band, whose electrons may hold the barrier up"]}, "run_times": ["structure search with the learned potential PET-MAD (177 atoms): 916 s on 16 vCPUs (Intel Xeon).", "r²SCAN relaxation in our DFT code (177 atoms): 511 s on 16 vCPUs (Intel Xeon).", "r²SCAN single point in our DFT code (177 atoms): 1,387 s on 16 vCPUs (AMD EPYC)."]}